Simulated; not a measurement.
{"formula": "CdIn2Cl4", "space_group": "Pbam", "property": "band gap", "method": {"name": "HSE06, without phonons or spin–orbit coupling, but for the values that name the coupling", "program": "dft", "known_error": "In our tests on 31 oxides and halides of Zn, Cd, Ga, In, Ge, Sn or Sb, HSE06's gap was nearly always narrower than the measured one, by 0.55 eV on average."}, "notes": ["Coordinates of k are in the reciprocal axes of the conventional cell."], "structure": {"cell": {"a": 8.557, "b": 11.521, "c": 3.92}, "sites": [["Cd", "2a", 0, 0, 0], ["In", "4h", 0.0739, 0.3289, 0.5], ["Cl", "4g", 0.1454, 0.8029, 0], ["Cl", "4h", 0.1778, 0.0817, 0.5]], "relaxed_in": "r²SCAN+rVV10", "starting_structure": "a calculated one from the Alexandria database"}, "values": {"band_gap_eV": 2.2, "gap_type": "direct", "valence_top_at": "zone-boundary point k = (0, 0, 0.5)", "conduction_bottom_at": "zone-boundary point k = (0, 0, 0.5)", "least_direct_gap_eV": 2.2, "band_gap_with_spin_orbit_eV": 2.18}, "ground_state": {"method": "r²SCAN+rVV10", "program": "dft", "energy_above_hull_meV_per_atom": 10, "band_gap_eV": 1.78, "magnetic_order": "none"}, "notes_on_the_results": {"notes": ["The gap with spin–orbit coupling is HSE06's, less the 0.02 eV that the coupling takes from the gap in r²SCAN on this structure."]}, "run_times": {"this_property": ["HSE06 single point with band energies (14 atoms, 30 k-points, bands at 3 k-points): 27 s on 16 vCPUs (Intel Xeon).", "r²SCAN single point, 2 runs (14 atoms): 13 s (24 k-points) and 32 s (120 k-points) on 4 vCPUs (Intel Xeon).", "r²SCAN single point with band energies (14 atoms, 24 k-points, bands at 67 k-points): 15 s on 16 vCPUs (Intel Xeon).", "r²SCAN single point with band energies (14 atoms, 24 k-points, bands at 4 k-points): 14 s on 4 vCPUs (Intel Xeon).", "r²SCAN+SOC single point with band energies (14 atoms, 24 k-points, with a search for the band edges over many further k-points): 23 s on 16 vCPUs (Intel Xeon).", "Together these used 21 vCPU-minutes.", "Of these, the runs added for a study of the band edges with spin–orbit coupling (methods run: r²SCAN, r²SCAN+SOC) used 14 vCPU-minutes.", "A calculation may also rest on runs that weren't added for it."]}}